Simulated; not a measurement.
{"formula": "MgTi3N4", "space_group": "Cmmm", "property": "vacancy", "of": {"defect": "Ti vacancy", "site": ["Ti", "4f", 0.25, 0.25, 0.5], "charge": 0}, "method": {"name": "r²SCAN supercell, relaxed in a fixed cell", "program": "dft", "known_error": "In 25 pure metals the vacancy's energy was 0.3 eV from the measured one on average and up to 1.1 eV off; no alloy or metallic compound was checked, and of magnetic compounds only two oxides, whose O vacancies were 0.3 and 0.9 eV too high."}, "notes": ["It is in a supercell of 96 atoms that repeats every 10.4 Å.", "In the compound the chemical potential of Ti is at most its element's, and wherever it is lower, the vacancy costs less by as much.", "An element's sites are numbered in the order in which the structure lists them."], "values": {"formation_energy_with_its_atom_put_in_its_element_eV": 4.03, "the_same_with_no_atom_moved_eV": 5.51, "element_as": "ω-Ti (space group P6/mmm, lower in r²SCAN than its usual form)", "change_of_net_moment_muB": 0.0}, "structure": {"cell": {"a": 6.01, "b": 8.48, "c": 2.995}, "sites": [["Mg", "2a", 0, 0, 0], ["Ti", "2b", 0.5, 0, 0], ["Ti", "4f", 0.25, 0.25, 0.5], ["N", "4h", 0.2583, 0, 0.5], ["N", "4i", 0, 0.2521, 0]], "relaxed_in": "r²SCAN", "starting_structure": "a calculated one from the Alexandria database"}, "ground_state": {"method": "r²SCAN", "program": "dft", "energy_above_hull_meV_per_atom": 0, "magnetic_order": "none"}, "notes_on_the_results": {"notes": ["Of the sites that DFT relaxed, the cheapest is Ti2.", "Relaxing moves the nearest atoms: 6 N by 0.11 Å outwards on average.", "A learned potential (PET-OMat) gave DFT its first guesses, and found no other low minimum by pushing the atoms around this vacancy. Also relaxed: Ti1, 0.50 eV higher (its largest move is Ti's 0.12 Å). That comparison is only on the relaxation's coarser k-points."]}, "run_times": {"this_property": ["The learned potential PET-OMat, relaxations of a supercell with a vacancy (95 atoms, 2 defect positions): 32 s on 16 vCPUs (Intel Xeon).", "r²SCAN relaxation in a fixed cell, 3 runs (3×3×3 k-mesh): from 32 s to 51 s (both of those: 95 atoms, 5 steps) on 16 vCPUs (AMD EPYC), summing to 2.0 min.", "r²SCAN single point, 7 runs (95 atoms): from 25 s (3×3×3 k-mesh) to 3.0 min (192 k-points) on 16 vCPUs (AMD EPYC), summing to 7.7 min.", "r²SCAN single point, 2 runs (8 atoms): 4 s (324 k-points) and 16 s (2,304 k-points) on 4 vCPUs (Intel Xeon 6975P-C).", "Together these used 2.8 vCPU-hours.", "Its runs, timed or not, include those on the perfect crystal, but not any shared ones behind its element's energy."]}}